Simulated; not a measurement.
{"formula": "CoNiSi4", "space_group": "R-3m", "property": "Raman spectrum", "method": {"name": "harmonic modes at Γ, from force constants by perturbation theory in r²SCAN", "program": "The DFT code, with our own scripts for the modes and their symmetries", "known_error": "In our tests on 8 metals, half of 23 measured Raman lines were met within 2.1%, but three were 13 to 15% off."}, "notes": ["Only a few kinds of bond are examined in naming a mode's motion, so it may also stretch others.", "The lines' areas aren't calculated.", "The k-points can move a metal's low modes far: in our tests a denser mesh raised one by half in one metal, and made a large imaginary one real in another."], "caution": "Some of these results are doubtful; see the notes after them.", "structure": {"cell": {"a": 3.772, "c": 18.473}, "sites": [["Co", "3a", 0, 0, 0], ["Ni", "3b", 0, 0, 0.5], ["Si", "6c", 0, 0, 0.1232], ["Si", "6c", 0, 0, 0.373]], "relaxed_in": "r²SCAN", "starting_structure": "a calculated one from the Materials Project"}, "values": {"lines_allowed_by_symmetry": 4, "strongest_line_cm-1": null, "strongest_line_percent_of_area": null, "strongest_line_efficiency_1e-9_per_cm_per_sr": null, "total_efficiency_1e-9_per_cm_per_sr": null, "lines": [{"frequency_cm-1": 316, "symmetry": "Eg", "kinetic_energy_and_motion": "Si 100%; stretches Ni–Si"}, {"frequency_cm-1": 351, "symmetry": "A1g", "kinetic_energy_and_motion": "Si 100%"}, {"frequency_cm-1": 355, "symmetry": "Eg", "kinetic_energy_and_motion": "Si 100%; stretches Co–Si"}, {"frequency_cm-1": 396, "symmetry": "A1g", "kinetic_energy_and_motion": "Si 100%"}], "optical_modes_by_where_symmetry_allows_them": {"Raman": "2A1g + 2Eg", "infrared": "3A2u + 3Eu"}}, "ground_state": {"method": "r²SCAN", "program": "dft", "energy_above_hull_meV_per_atom": 0, "magnetic_order": "none"}, "notes_on_the_results": {"notes": ["In r²SCAN the crystal has no gap, so any laser would be in resonance.", "A separate calculation of its harmonic spectrum, by frozen waves, found no imaginary mode at its own wavevectors."]}, "run_times": {"this_property": ["r²SCAN DFPT Γ-point phonons with their ground state (6 atoms, 1,323 k-points): 2.4 min on 16 vCPUs (AMD EPYC)."]}}